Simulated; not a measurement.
{"formula": "La2Au3ZnSn4", "space_group": "P-4m2", "property": "optical response and colour of a metal", "method": {"name": "r²SCAN", "program": "dft", "known_error": "In our tests on 21 metals, its reflectance near 633 nm missed the measured one by 4 percentage points in the median, but by 19 to 28 in copper, TiN and AuAl₂, and in an earlier test by 38 in VN."}, "notes": ["The spectrum is that of independent particles, without local fields or spin–orbit coupling. The free electrons' damping isn't calculated, but taken as 0.1 eV. The transitions between bands are smeared by 0.1 eV, and their lifetimes, which would smooth peaks and dips, are left out.", "A reflectance is a flat surface's at normal incidence, and the colour is that of its mirror reflection in daylight. They and ε are means over polarisations. The film is free-standing and has that mean ε, and the sunlight is AM1.5G. The sphere is far smaller than the wavelength, and a value for a range is a mean over photon energy.", "r²SCAN puts the filled d bands of Au too high, so any transitions from them begin too low, in a true metal by some tenths of an eV. r²SCAN misplaces the f levels of La, so the transitions from or to them are unreliable.", "The lowest plasmon is taken as the first energy at which ε₁ rises through zero with an ε₂ under 2, or under 5 if that zero is sharp. The strongest peak of energy loss can lie far higher. Over 8 eV ε₁ often grazes zero, so the plasmon can be many eV wide, and another zero could have counted. Its energy hasn't been tested against measurement."], "values": {"unscreened_plasma_energy_of_free_electrons_eV": 3.82, "least_unscreened_plasma_energy_over_polarisations_eV": 1.91, "polarisation_of_plasmon_and_onset": "across c", "lowest_plasmon_eV": 12.28, "interband_onset_eV": null, "reflectance_percent": {"450 nm": 57, "550 nm": 56, "633 nm": 57, "650 nm": 57}, "permittivity_at_633_nm": {"ε1": 0.51, "ε2": 25}, "interband_ε2": {"0.5 eV": 33, "0.75 eV": 31, "1 eV": 31, "1.25 eV": 29, "1.5 eV": 24, "2 eV": 25, "3 eV": 15, "5 eV": 6.3}, "colour_CIELAB": {"L*": 80, "a*": 0, "b*": 0, "C*": 0}, "sunlight_absorbed_by_an_opaque_piece_percent": 41, "daylight_through_a_10_nm_film_percent": 19, "width_of_hyperbolic_range_eV": 0.0, "absorption_of_a_small_sphere_in_water_um2_per_um3": {"400 to 700 nm": 13, "700 to 1350 nm": 5.0}, "mean_interband_ε2_from_800_to_2500_nm": 29}, "structure": {"cell": {"a": 4.575, "c": 11.535}, "sites": [["La", "2g", 0, 0.5, 0.2377], ["Au", "1a", 0, 0, 0], ["Au", "2g", 0, 0.5, 0.6412], ["Zn", "1b", 0.5, 0.5, 0], ["Sn", "1c", 0.5, 0.5, 0.5], ["Sn", "1d", 0, 0, 0.5], ["Sn", "2g", 0, 0.5, 0.8701]], "relaxed_in": "r²SCAN", "starting_structure": "a calculated one from the Alexandria database"}, "ground_state": {"method": "r²SCAN", "program": "dft", "energy_above_hull_meV_per_atom": 10, "magnetic_order": "none"}, "notes_on_the_results": {"notes": ["The free electrons' plasma energy is 3.82 eV (4.5 across c and 1.9 along c). The plasmon is given for light polarised across c, where the crystal conducts best. That polarisation's ε₁ first rises through zero at 1.42 eV, but with an ε₂ of 20 that is too damped to count as a plasmon. The lowest zero that is sharp, or has little loss, is the plasmon at 12.28 eV.", "For light polarised across c, the ε₂ of the transitions between bands is already over 1 at 0.3 eV, the lowest energy that is looked at, so no onset is given. A clear window, in which it stays under 1 just above the plasmon, is looked for only where the plasmon lies under 5 eV.", "At 633 nm, depending on the polarisation, it reflects 58% across c and 55% along c, a contrast of 3 points.", "The absorption of a small sphere of it in water has no strong, clear peak between 0.5 and 5 eV, but rises to 83 μm² per μm³ by 5 eV. The sphere's plasmon needs ε₁ near −3.5 and a small ε₂.", "From 0.43 eV to 1.42 eV, ε₁ is negative for one polarisation and positive for another, and that is the widest of several such stretches. But to count as hyperbolic it has to be larger in size than ε₂ in both, and no such range is 0.05 eV wide. Within that stretch it comes nearest at 0.61 eV, where ε is −41 + 41i across c and 25 + 25i along c."]}, "run_times": {"this_property": ["r²SCAN single point with independent-particle optics (10 atoms, 256 k-points, 128-point k-mesh for the optics, 166 bands, k·p interpolation between the k-points): 2.3 min on 4 vCPUs (AMD EPYC)."]}}